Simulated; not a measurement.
{"formula": "MgSnN2", "space_group": "Pna2_1", "property": "point defect", "of": {"defect": "C on N's site", "site": ["N", "4a", 0.0788, 0.6221, 0.382]}, "method": {"name": "HSE06 supercell at one k-point, with the atoms held where r²SCAN left them after a search in PBEsol, and corrected for its size", "program": "VASP 6.6.1, with our DFT code for the band gap and the permittivities, and pydefect 0.10.1 for the correction", "known_error": "Only two deep acceptors' levels were checked, which were 0.06 and 0.13 eV deeper than measured."}, "notes": ["Each charge's spin was chosen at a k-point that splits degenerate levels, and in PBEsol unless another came close there, so a higher one may be the true one. Only the nearest neighbours are listed, so longer bonds may be left out.", "The remaining notes are on the crystal's structure and ground state.", "The gap in r²SCAN is typically 20 to 30% too narrow, by our tests."], "values": {"host_band_gap_eV": 2.27, "stable_charges": null, "transition_levels": [{"charges": "+3/+1", "above_valence_band_eV": null, "below_conduction_band_eV": null}, {"charges": "+1/0", "above_valence_band_eV": null, "below_conduction_band_eV": null}, {"charges": "0/-1", "above_valence_band_eV": 1.59, "below_conduction_band_eV": 0.69}]}, "structure": {"cell": {"a": 5.913, "b": 6.878, "c": 5.477}, "sites": [["Mg", "4a", 0.0831, 0.1246, 0], ["Sn", "4a", 0.0834, 0.6257, 0.0029], ["N", "4a", 0.0788, 0.6221, 0.382], ["N", "4a", 0.0852, 0.1276, 0.3843]], "relaxed_in": "r²SCAN", "starting_structure": "a calculated one from the Materials Project"}, "ground_state": {"method": "r²SCAN", "program": "our DFT code", "energy_above_hull_meV_per_atom": 0, "magnetic_order": "none"}, "notes_on_the_results": {"notes": ["Charges from +3 to −1 were calculated, in a supercell of 64 atoms whose images lie 10.6 Å apart. There, at one mean-value k-point, away from Γ, VASP relaxed 16 defect structures with PBEsol, and then, with r²SCAN, the best at each charge that the defect held. A relaxation stops, often at its first step in the second functional, once it is predicted to gain under 4 meV more in the first or 8 meV in the second, and that gain is counted. One that runs out of steps may have up to 50 meV left. The size correction (after Kumagai and Oba) uses a static permittivity of 8.8 to 10.4 by axis. Of two sites it is on the one that is lowest at a charge of −1, by 0.01 eV in PBEsol. Its other charges were started only there, and on another site its levels may differ.", "VASP then ran HSE06 on five of the defect's structures and on the perfect cell, with the atoms held. Those are the states that were stable in r²SCAN or might become so, and the hybrid hasn't tested any other charge. The valence-band top is the perfect cell's highest level, moved by r²SCAN's step from its k-point to the true top, and the gap of 2.3 eV is HSE06's by our DFT code. These values leave out spin–orbit coupling, which hardly changes the ground state's gap.", "The level (0/−1) lies 1.59 eV above the valence-band top and 0.69 eV below the conduction-band bottom.", "At a charge of −1, it has 2 Sn at 2.07 Å and 2 Mg at 2.12 Å, where N had 2 Sn at 2.07 Å and 2 Mg at 2.10 Å. At a charge of 0, with one unpaired electron and 65% of the atoms' spin on one C, it has 2 Sn at 2.11 Å and 2 Mg at 2.19 Å, where N had 2 Sn at 2.07 Å and 2 Mg at 2.10 Å. At a charge of +1, with two unpaired electrons and 56% of the atoms' spin on one C, it has 2 Sn at 2.14 to 2.17 Å and 2 Mg at 2.27 Å, where N had 2 Sn at 2.07 Å and 2 Mg at 2.10 Å. At a charge of +3, it has 1 N at 1.31 Å and 2 Sn at 2.20 Å, where N had 2 Sn at 2.07 Å and 2 Mg at 2.10 Å (of which 2 Mg are now 2.83 to 3.06 Å away), and lies 1.0 Å off the site, and one N atom has moved 1.1 Å towards the defect's site.", "Where this defect's charge is +3 or +2, an atom has left its site, or a carrier lies some way off, so the defect has no clear centre. The size correction's point charge is then put at whichever of several places, among the defect's parts, makes the correction largest. One point charge describes so extended a defect only roughly, so those energies and their levels are less sure.", "At one or more charges, the potentials at the distant atoms, on which the correction for the supercell's size is aligned, disagree among themselves. So that correction is unusually uncertain there, and the values that it's likeliest to spoil aren't given.", "With two or more holes, this defect may have a lower structure than the search found, since the atoms around it can then bond or move in more ways than were tried. So the values that this is likeliest to change aren't given, and the others are for the structures that were found."]}, "run_times": {"this_property": ["Our DFT code, r²SCAN single point (16 atoms, 48 k-points): 25 s on 4 vCPUs (AMD EPYC 7R43).", "Our DFT code, HSE06 single point (16 atoms, 54 k-points): 64 s on 16 vCPUs (Intel Xeon).", "Our DFT code, r²SCAN single point with band energies (16 atoms, 108 k-points, bands at 4 k-points): 27 s on 4 vCPUs (Intel Xeon Platinum 8488C).", "Our DFT code, r²SCAN DFPT Γ-point phonons, permittivity and Born charges with their ground state (16 atoms, 72 k-points, 294-point k-mesh for the density and further k-points of its own for the field's response): 64 s on 16 vCPUs (AMD EPYC).", "pydefect, finite-size charge corrections, 23 runs: 1 to 4 s each on 4 vCPUs, summing to 53 s.", "Its runs, timed or not, include those on the perfect crystal, and the semilocal search for the defect's structures."]}}